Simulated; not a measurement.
{"formula": "BaUO4", "space_group": "Pbcm", "property": "refractive index and optical absorption", "method": {"name": "r²SCAN by independent particles, moved to HSE06's gap, without excitons, local fields, phonons or spin–orbit coupling", "program": "dft", "known_error": "In our tests on 54 crystals with direct gaps over 1.2 eV, it missed the refractive index measured below the gap by 3% on average, while Abbe numbers were about a quarter too high, and absorption near the edge was often only half the measured."}, "notes": ["The onsets share the error of HSE06's gap. In our three tests on gaps that end in an empty f level, HSE06 without spin–orbit coupling lay 0 to 1.1 eV above the measured optical gap.", "Coordinates of k are in the reciprocal axes of the conventional cell.", "The remaining notes are on the crystal's structure and ground state.", "Where empty 5f levels set the gap, that in r²SCAN can be far narrower than a hybrid functional's, and we haven't tested it against measurement.", "With spin–orbit coupling a gap in r²SCAN is usually too narrow, so it needn't be nearer the real one than the gap without."], "caution": "Some of these results are doubtful; see the notes after them.", "structure": {"cell": {"a": 5.795, "b": 8.146, "c": 8.249}, "sites": [["Ba", "4d", 0.4798, 0.1963, 0.25], ["U", "4a", 0, 0, 0], ["O", "4c", 0.1497, 0.25, 0], ["O", "4d", 0.1205, 0.527, 0.25], ["O", "8e", 0.2944, 0.5756, 0.5697]], "relaxed_in": "r²SCAN", "starting_structure": "a calculated one from the Materials Project"}, "values": {"refractive_index_at_long_wavelengths": 2.02, "electronic_permittivity": 4.08, "refractive_index_at_589_nm": 2.07, "refractive_index_at_589_nm_by_polarisation": {"along a": 2.09, "along b": 2.05, "along c": 2.06}, "birefringence_at_long_wavelengths": 0.054, "birefringence_at_589_nm": 0.042, "abbe_number": 29, "onset_of_direct_absorption_at_1_per_μm_eV": 4.42, "onset_above_band_gap_eV": 0.38, "onset_of_direct_absorption_at_10_per_μm_eV": 4.71, "direct_absorption_at_589_nm_per_μm": 0, "efficiency_of_an_ideal_solar_cell_0.5_μm_thick_by_direct_absorption_percent": 0.0}, "ground_state": {"method": "r²SCAN", "program": "dft", "energy_above_hull_meV_per_atom": 0, "magnetic_order": "none"}, "notes_on_the_results": {"notes": ["Every transition is moved up by 1.67 eV, which makes the least direct gap 4.04 eV, as in HSE06. That is also its band gap.", "The transition across r²SCAN's least direct gap, at the zone-boundary point k = (0.5, 0, 0), is forbidden or nearly so: its Kane energy 2|p|²/m is under 0.01 eV. No transition at that point up to 3.0 eV higher has a mean Kane energy of 1 eV.", "Direct absorption that is under 1 per μm, but can still matter in a thick piece, begins at the least direct gap of 4.04 eV.", "Some polarisation reaches 1 per μm at 4.23 eV, and at 4.46 eV all of them do, a spread of 0.23 eV. By axis, it is first reached at 4.23 eV along a, 4.41 eV along b and 4.46 eV along c. In between, the strongest absorption falls back to 1.2 per μm, at 4.40 eV.", "Up to 11 eV, the mean ε₂, smoothed, has peaks of 3.2 at 5.4 eV, 3.5 at 7.6 eV and 4.0 at 8.4 eV.", "With an empty 5f shell, the real absorption can begin far under HSE06's gap. UO₃'s begins about 1 eV under it (Wei et al., Chem. Sci. 16, 6744, 2025), and uranyl salts absorb from 2.5 eV (Skrodzki et al., Sci. Rep. 8, 11629, 2018), though our HSE06 gives UO₂F₂ a gap of 5.0 eV. If p, d or f levels of uranium form a band edge, spin–orbit coupling mixes them, which can brighten a weak or forbidden transition, though not one that parity forbids, and can shrink the spread between polarisations. r²SCAN misplaces the f levels of uranium, so the transitions from or to them are unreliable.", "Spin–orbit coupling, which is left out, narrows the least direct gap by 0.57 eV, and may move the onsets by as much."]}, "run_times": {"this_property": ["HSE06 single point with band energies (24 atoms, 36 k-points, bands at 7 k-points): 5.5 min on 16 vCPUs (AMD EPYC).", "r²SCAN single point with independent-particle optics, 2 runs (24 atoms, 48 k-points): 50 s (1 k-point for the optics, 104 empty bands) and 15 min (148 empty bands) on 4 vCPUs (AMD EPYC).", "Together these used 2.5 vCPU-hours."]}}